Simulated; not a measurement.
{"formula": "Ba2CoBr6", "space_group": "P2_1/c", "property": "effective masses", "method": {"name": "r²SCAN+U+rVV10 without spin–orbit coupling or phonons, as the bare bands' conductivity masses, averaged over each edge's carriers at 300 K", "program": "The DFT code and BoltzTraP2 26.3.1"}, "notes": ["A carrier's mass is the harmonic mean over directions.", "The distance to the next band is the least at one k-point, among the states within 0.1 eV of the edge.", "The moments are held in their order, which a real crystal may have lost at 300 K. Another order, even of nearly the same energy, can halve or double a heavy mass.", "Values are capped at 50 mₑ. A heavier mass is only rough, and the interpolation's noise can make it far too light.", "These masses can depend strongly on the U, and with the same U two codes differed by a quarter in one of our tests. Real carriers in such a crystal may hop as small polarons, which are left out.", "Coordinates of k are in the reciprocal axes of the conventional cell.", "The remaining notes are on the crystal's structure and ground state.", "In our tests on five chlorides and bromides, the gap in r²SCAN with a U was up to 1.5 eV too narrow.", "r²SCAN+U+rVV10 can choose the wrong magnetic order, or give one to a crystal that really has none."], "caution": "Some of these results are doubtful; see the notes after them.", "structure": {"cell": {"a": 6.874, "b": 8.14, "c": 12.057, "beta": 123.54}, "sites": [["Ba", "4e", 0.287, 0.1025, 0.7431], ["Co", "2a", 0, 0, 0], ["Br", "4e", 0.1665, 0.0136, 0.25], ["Br", "4e", 0.2098, 0.7074, 0.045], ["Br", "4e", 0.3601, 0.1678, 0.0426]], "relaxed_in": "r²SCAN+U+rVV10 (U = 2.3 eV on Co)", "starting_structure": "a calculated one from the Alexandria database"}, "values": {"electron_mass_mₑ": "over 50", "electron_masses_by_direction_mₑ": {"along b": "over 50", "at 9° from a": "over 50", "at 9° from the normal to the ab plane": "over 50"}, "electron_density_of_states_mass_mₑ": 24, "effective_density_of_conduction_states_at_300_K_per_cm3": 2.9e+21, "conduction_bottom_at": "zone-boundary point k = (0, 0, 0.5)", "distance_to_the_next_conduction_band_of_its_spin_eV": 0.47, "hole_mass_mₑ": 18, "hole_masses_by_direction_mₑ": {"at 17° from a": 13, "at 17° from the normal to the ab plane": 17, "along b": 35}, "hole_density_of_states_mass_mₑ": 13, "effective_density_of_valence_states_at_300_K_per_cm3": 1.1e+21, "valence_top_at": "zone-boundary point k = (0, 0.5, 0.5)", "distance_to_the_next_valence_band_of_its_spin_eV": 0.11}, "ground_state": {"method": "r²SCAN+U+rVV10", "program": "dft", "energy_above_hull_meV_per_atom": 10, "magnetic_order": "antiferromagnetic"}, "notes_on_the_results": {"notes": ["The conduction band comes within 0.02 eV of its bottom at the zone-boundary point k = (0, 0.5, 0.5) too.", "Electrons, whose edge lies at the zone-boundary point k = (0, 0, 0.5): 770 mₑ along b, 1100 at 9° from a and 3700 at 9° from the normal to the ab plane, with a harmonic mean of 1200. Their band comes within 0.02 eV of that edge at the zone-boundary point k = (0, 0.5, 0.5), where the gap counts as direct. Their density-of-states mass, with all bands and valleys, is 23.8 mₑ. At the edge's own wavevector, the next band of its spin lies 0.51 eV higher. Among the states within 0.1 eV of the edge, that vertical distance falls to about 0.47 eV."], "on_the_method": {"known_error": "We have no test on magnets or on bands as narrow as its electrons' and holes', whose masses depend strongly on the functional and the U, and whose real carriers often hop as small polarons."}}, "run_times": {"this_property": ["r²SCAN+U+rVV10 single point with band energies, 5 runs (18 atoms, 72 k-points, spin-polarised): from 36 s (bands at 43 k-points) to 1.8 min (bands at 320 k-points) on 16 vCPUs (Intel Xeon), summing to 6.2 min.", "BoltzTraP2, band interpolation and Boltzmann transport (18 atoms, 16 bands, 350 irreducible k-points): 6 s on 4 vCPUs (AMD EPYC).", "Together these used 99 vCPU-minutes."]}}